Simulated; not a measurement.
{"formula": "SbPO4", "space_group": "P2_1/m", "property": "Seebeck coefficient against doping and temperature", "of": {"carriers": "holes"}, "method": {"name": "Boltzmann equation at a constant relaxation time, on r²SCAN's bands with spin–orbit coupling and without rVV10", "program": "The DFT code and BoltzTraP2 26.3.1"}, "notes": ["BoltzTraP2 interpolated the bands from 410 k-points that symmetry leaves distinct, and misses further points near the edges by about 1 meV.", "Each mass is that of one parabolic band with as many holes and the same conductivity or Seebeck coefficient.", "The values without an axis are for grains of all orientations side by side. In so low a symmetry the axes are the conductivity's principal ones, which are found anew at each doping and temperature.", "While one sign of carrier conducts, the coefficient depends on how the relaxation time changes with energy, and not on its length. The second set of values has scattering in proportion to the density of states, which in doped crystals missed measurements by more, nearly always falling short, and sometimes had the wrong sign.", "Doping only moves the Fermi level in the static crystal's bands, which is crude at 10²¹ per cm³. Phonon drag and polarons are left out, and whether the crystal can be so doped or so heated isn't calculated.", "The remaining notes are on the crystal's structure and ground state.", "The gap in r²SCAN+rVV10 is typically 20 to 30% too narrow, by our tests."], "caution": "Some of these results are doubtful; see the notes after them.", "values": {"net_doping_per_cm3": [1e+18, 1e+19, 1e+20, 1e+21], "seebeck_coefficient_microvolt_per_K": {"300 K": [568, 371, 184, 63], "600 K": [670, 473, 280, 124], "900 K": [738, 540, 344, 170]}, "seebeck_coefficient_with_scattering_by_density_of_states_microvolt_per_K": {"300 K": [511, 315, 134, 17], "600 K": [600, 402, 210, 52], "900 K": [656, 458, 263, 90]}, "seebeck_coefficient_by_axis_microvolt_per_K": {"best conducting": {"300 K": [576, 379, 192, 72], "600 K": [686, 488, 295, 142], "900 K": [758, 560, 365, 189]}, "second": {"300 K": [561, 364, 178, 55], "600 K": [658, 460, 266, 105], "900 K": [716, 518, 322, 144]}, "third": {"300 K": [557, 360, 173, 43], "600 K": [644, 446, 252, 85], "900 K": [698, 500, 304, 126]}}, "conductivity_over_relaxation_time_1e18_per_ohm_m_s": {"300 K": [0.027, 0.27, 2.6, 22], "600 K": [0.024, 0.24, 2.4, 21], "900 K": [0.021, 0.21, 2.1, 19]}, "conductivity_over_relaxation_time_by_axis_1e18_per_ohm_m_s": {"best conducting": {"300 K": [0.037, 0.37, 3.8, 36], "600 K": [0.037, 0.37, 3.7, 36], "900 K": [0.036, 0.36, 3.5, 34]}, "second": {"300 K": [0.032, 0.32, 3.1, 24], "600 K": [0.027, 0.27, 2.6, 21], "900 K": [0.022, 0.22, 2.2, 18]}, "third": {"300 K": [0.011, 0.11, 1.0, 7.0], "600 K": [0.0087, 0.087, 0.83, 5.8], "900 K": [0.0066, 0.065, 0.63, 4.8]}}, "fermi_level_below_the_valence_band_top_eV": {"300 K": [-0.11, -0.05, 0.03, 0.18], "600 K": [-0.27, -0.15, -0.02, 0.15], "900 K": [-0.47, -0.29, -0.1, 0.12]}, "conductivity_mass_in_electron_masses": {"300 K": [1.1, 1.1, 1.1, 1.3], "600 K": [1.2, 1.2, 1.2, 1.4], "900 K": [1.3, 1.3, 1.3, 1.5]}, "seebeck_mass_in_electron_masses": {"300 K": [1.8, 1.8, 1.8, 2.1], "600 K": [2.0, 2.0, 2.0, 2.4], "900 K": [2.2, 2.2, 2.2, 2.5]}, "highest_power_factor_over_relaxation_time_1e10_W_per_m_K2_s": {"300 K": 9.7, "600 K": 32, "900 K": 55}, "doping_at_that_power_factor_per_cm3": {"300 K": 2e+20, "600 K": 1e+21, "900 K": 1e+21}, "seebeck_coefficient_at_that_power_factor_microvolt_per_K": {"300 K": 127, "600 K": 124, "900 K": 170}, "gap_of_these_bands_eV": 4.61}, "structure": {"cell": {"a": 4.728, "b": 6.761, "c": 5.069, "beta": 94.91}, "sites": [["Sb", "2e", 0.2044, 0.25, 0.1733], ["P", "2e", 0.7227, 0.25, 0.6083], ["O", "2e", 0.3948, 0.25, 0.5523], ["O", "2e", 0.8277, 0.25, 0.3251], ["O", "4f", 0.1758, 0.5698, 0.2301]], "relaxed_in": "r²SCAN+rVV10", "starting_structure": "a calculated one from the Materials Project"}, "ground_state": {"method": "r²SCAN+rVV10", "program": "dft", "energy_above_hull_meV_per_atom": 0, "magnetic_order": "none"}, "notes_on_the_results": {"notes": ["The bands have a gap of 4.61 eV, against a gap of 4.65 eV without spin–orbit coupling.", "Within 0.3 eV of their top, the valence bands have maxima at the zone-boundary point k = (0, 0.5, 0.5) (one valley, shared by 2 bands). Here k is in the reciprocal axes of the conventional cell. Valleys with a barrier of under 15 meV between them count as one.", "The highest power factor is sought among the dopings of 10¹⁷ to 10²¹ per cm³ that give the coefficient the carriers' own sign, and leave the Fermi level within 0.5 eV of the gap. At 600 and 900 K it is still rising at one of those limits."], "on_the_method": {"known_error": "In our only tests with gaps over 1 eV in r²SCAN, on three oxides and TiCoSb, whose gaps reach 2.2 eV, it fell short of all 14 measured coefficients, typically by a third."}}, "run_times": {"this_property": ["r²SCAN single point, 2 runs (12 atoms): 7 s (60 k-points) and 16 s (240 k-points) on 4 vCPUs (AMD EPYC).", "r²SCAN single point with band energies (12 atoms, 60 k-points, bands at 128 k-points): 8 s on 16 vCPUs (AMD EPYC).", "r²SCAN single point with band energies (12 atoms, 60 k-points, bands at 29 k-points): 10 s on 4 vCPUs (AMD EPYC).", "r²SCAN+SOC single point with band energies, 3 runs (12 atoms, 60 k-points): from 14 s (bands at 73 k-points) to 37 s (bands at 299 k-points) on 16 vCPUs (AMD EPYC), summing to 70 s.", "BoltzTraP2, band interpolation and Boltzmann transport (12 atoms, 8 bands, 410 irreducible k-points): 6 s on 4 vCPUs (AMD EPYC).", "BoltzTraP2, band interpolation and search for valleys (12 atoms, 8 bands, 410 irreducible k-points): 3 s on 4 vCPUs (AMD EPYC).", "Together these used 24 vCPU-minutes."]}}